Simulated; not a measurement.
{"formula": "GdB2C2", "space_group": "P4/mbm", "property": "altermagnetism and spin splitting", "method": {"name": "r²SCAN", "program": "dft", "known_error": "Its classing of a given order agreed with a second analysis for all 137 antiferromagnets in our tests, and r²SCAN overstated the largest splitting by 40% in the one metal that we set against photoemission (Yang et al., arXiv:2405.12575)."}, "notes": ["These values belong to the calculated collinear order, which may well not be the real one, and another order would have others.", "A mean splitting is over a k-mesh with points where symmetry allows no splitting, which in our tests made it typically 5% too low, and can hide most of a small one.", "The remaining notes are on the crystal's structure and ground state.", "r²SCAN can choose the wrong magnetic order in a metal."], "caution": "Some of these results are doubtful; see the notes after them.", "values": {"is_altermagnet": true, "largest_spin_moment_within_a_sphere_μB": 7.0, "wave_type": "g", "mean_splitting_in_the_top_1_eV_of_filled_states_eV": 0.005, "mean_splitting_in_the_bottom_1_eV_of_empty_states_eV": 0.018, "largest_splitting_in_those_filled_states_eV": 0.026, "largest_spin_polarisation_of_a_current_percent": 0, "is_clearly_below_other_sorts_of_order": false, "best_other_order_less_best_altermagnet_meV_per_magnetic_atom": 2.6}, "structure": {"cell": {"a": 5.348, "c": 3.659}, "sites": [["Gd", "2a", 0, 0, 0], ["B", "4h", 0.1369, 0.6369, 0.5], ["C", "4h", 0.3382, 0.8382, 0.5]], "relaxed_in": "r²SCAN", "starting_structure": "a calculated one from the Materials Project"}, "ground_state": {"method": "r²SCAN", "program": "dft", "energy_above_hull_meV_per_atom": 0, "magnetic_order": "antiferromagnetic"}, "notes_on_the_results": {"notes": ["In the calculated order, spins are parallel out to 3.66 Å, and opposed in all of the Gd–Gd pairs at 3.78 Å and in all at 5.26 Å. The real crystal's pattern can be another.", "It is an altermagnet, of g-wave type. No translation or inversion takes one spin's atoms to the other's, but a twofold rotation does. So the two spins' bands are split, with a sign that changes across four surfaces through Γ. Of the orders that were searched, the best that isn't an altermagnet lies within 4 meV per Gd of it, which is too close to rank. That compares the best order of each sort on the structure and k-points of the search's rougher runs, and so leaves out what each gains by relaxing. An order that alternates from cell to cell is no altermagnet. For each of the 5 distinct ways to double the cell, the one that is most like this order was also run, with no atom moved from this order's own relaxed structure. The lowest of those, which alternates across the (001) planes, lies within 4 meV per Gd of it, which is too close to rank. The energy that is given for the best other order counts the lowest of the doubled cells too.", "The splittings leave out spin–orbit coupling, and are between each band and the same band of the other spin at its k-point. The largest splitting found in the top 1 eV of the filled states is 0.026 eV, between −0.15 and −0.13 eV from the Fermi level, at a point near k = (0.44, 0.22, 0.25). Bands are paired in order of energy, which understates a splitting where they cross. By its symmetry, a current is unpolarised in every direction. Here k is in the reciprocal axes of the conventional cell."]}, "run_times": {"this_property": ["r²SCAN single point (10 atoms, 384 k-points, spin-polarised): 18 s on 4 vCPUs (AMD EPYC).", "r²SCAN single point, 5 runs (20 atoms, 192 k-points, spin-polarised): 9 to 16 s each on 16 vCPUs (AMD EPYC), summing to 57 s.", "Together these used 16 vCPU-minutes."]}}